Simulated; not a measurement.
{"formula": "InSiS3", "space_group": "C2/m", "property": "point defect", "of": {"defect": "P on S's site", "site": ["S", "4i", 0.3091, 0, 0.1141]}, "method": {"name": "HSE06 supercell at one k-point, with the atoms held where r²SCAN+rVV10 left them after a search in PBEsol, and corrected for its size", "program": "VASP 6.6.1, with our DFT code for the band gap and the permittivities, and pydefect 0.10.1 for the correction", "known_error": "Only two deep acceptors' levels were checked, which were 0.06 and 0.13 eV deeper than measured; it binds localised holes less deeply than our study in r²SCAN, by up to 2 eV in the widest gaps."}, "notes": ["Charges from +3 to −1 were calculated, in a supercell of 50 atoms whose images lie 10.3 Å apart. There, at one mean-value k-point, away from Γ, VASP relaxed 17 defect structures with PBEsol, and then, with r²SCAN+rVV10, the best at each charge that the defect held. A relaxation stops, often at its first step in the second functional, once it is predicted to gain under 4 meV more in the first or 8 meV in the second, and that gain is counted. One that runs out of steps may have up to 50 meV left. The size correction (after Kumagai and Oba) uses a static permittivity of 7.3 to 14.6 by axis. Of three sites it is on the one that is lowest at a charge of −1, by 0.05 and 0.27 eV in PBEsol. Its other charges were started only there, and on another site its levels may differ.", "VASP then ran HSE06 on six of the defect's structures and on the perfect cell, with the atoms held. Those are the states that were stable in r²SCAN or might become so, and the hybrid hasn't tested any other charge. The valence-band top is the perfect cell's highest level, moved by r²SCAN's step from its k-point to the true top, and the gap of 2.3 eV is HSE06's by our DFT code.", "Only the nearest neighbours are listed, so longer bonds may be left out.", "The remaining notes are on the crystal's structure and ground state.", "The gap in r²SCAN+rVV10 is typically 20 to 30% too narrow, by our tests."], "caution": "Some of these results are doubtful; see the notes after them.", "structure": {"cell": {"a": 11.987, "b": 3.532, "c": 10.344, "beta": 91.49}, "sites": [["In", "4i", 0.0937, 0, 0.082], ["Si", "4i", 0.3942, 0, 0.2956], ["S", "4i", 0.1464, 0, 0.5897], ["S", "4i", 0.3091, 0, 0.1141], ["S", "4i", 0.4303, 0, 0.7359]], "relaxed_in": "r²SCAN+rVV10", "starting_structure": "a calculated one from the Alexandria database"}, "values": {"host_band_gap_eV": 2.29, "stable_charges": [3, 1, -1], "transition_levels": [{"charges": "+3/+1", "above_valence_band_eV": 0.18, "below_conduction_band_eV": 2.11}, {"charges": "+1/-1", "above_valence_band_eV": 0.99, "below_conduction_band_eV": 1.3}]}, "ground_state": {"method": "r²SCAN+rVV10", "program": "our DFT code", "energy_above_hull_meV_per_atom": 61, "magnetic_order": "none"}, "notes_on_the_results": {"notes": ["As the Fermi level rises through the gap, the defect's charge goes from +3 to +1, then −1. (+3/+1) lies 0.18 eV above the valence-band top and 2.11 eV below the conduction-band bottom. It takes more than one electron at once (negative U), and there the charge +2 lies 0.25 eV higher. (+1/−1) lies 0.99 eV above the valence-band top and 1.30 eV below the conduction-band bottom. It takes more than one electron at once (negative U), and there the charge 0 lies 0.14 eV higher.", "Counting from the valence-band top, the study from r²SCAN+rVV10's energies, in the same gap, has (+3/+1) at 0.15 eV; (+1/0) at 0.83 eV; (0/−1) at 0.95 eV. That study's energy at a charge of 0 isn't plain r²SCAN's, whose self-interaction tends to spread a carrier. The trapped hole's energy is taken from its orbital, as calculated in the same structure without that carrier.", "At a charge of −1, it has 1 Si at 2.19 Å and 3 In at 2.54 to 2.66 Å, where S had 1 Si at 2.11 Å and 1 In at 2.59 Å. At a charge of +1, it has 1 S at 2.21 Å, 1 Si at 2.27 Å and 1 In at 2.61 Å, where S had 1 Si at 2.11 Å and 1 In at 2.59 Å, and lies 0.6 Å off the site, and one S atom has moved 0.8 Å towards the defect's site. At a charge of +3, it has 1 S at 2.19 Å and 1 Si at 2.34 Å, where S had 1 Si at 2.11 Å, and lies 1.0 Å off the site, and one In atom has moved 0.9 Å off its site.", "With self-interaction taken out, the study in r²SCAN traps a hole 0.95 eV from the valence-band top, at a charge of 0. Methods can differ by half an eV or more on such a carrier, even on one structure.", "That near the valence-band top, and at so high a charge, (+3/+1) may not lie in the gap at all, given the error of the correction for the cell's size.", "In the study in r²SCAN, the last hole at a charge of +3 is bound hardly more deeply, if at all, than one that traps itself in the perfect crystal, which gains perhaps 0.27 eV with its self-interaction avoided. So it may belong or pass to the host, and that charge may not be stable.", "The remaining notes are on the crystal's structure and ground state.", "The crystal lies 61 meV per atom above another structure of this formula, one built by analogy with a form of InSiTe₃, in space group P-31m."]}, "run_times": {"this_property": ["Our DFT code, r²SCAN single point, 2 runs (10 atoms): 8 s (60 k-points) and 14 s (192 k-points) on 4 vCPUs (AMD EPYC).", "Our DFT code, r²SCAN single point with band energies (10 atoms, 60 k-points, bands at 105 k-points): 8 s on 16 vCPUs (AMD EPYC).", "Our DFT code, r²SCAN single point with band energies, 2 runs (10 atoms, 60 k-points): 9 s (bands at 44 k-points) and 11 s (bands at 33 k-points) on 4 vCPUs (AMD EPYC).", "Our DFT code, HSE06 single point with band energies (10 atoms, 60 k-points, bands at 6 k-points): 86 s on 16 vCPUs (AMD EPYC).", "Our DFT code, r²SCAN single point with band energies (10 atoms, 96 k-points, bands at 4 k-points): 14 s on 4 vCPUs (Intel Xeon).", "Our DFT code, r²SCAN DFPT Γ-point phonons, permittivity and Born charges with their ground state (10 atoms, 80 k-points, further k-points of its own for the field's response): 22 s on 16 vCPUs (AMD EPYC).", "pydefect, finite-size charge corrections, 46 runs: 2 to 5 s each on 4 vCPUs, summing to 1.8 min.", "Its runs, timed or not, include those on the perfect crystal, and the semilocal search for the defect's structures."]}}